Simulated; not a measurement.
{"material": "AuCu₃ on GaP(001)", "family": "metallic compounds on III–V and II–VI semiconductors", "design": {"semiconductor": "GaP", "face": "(001)", "contact": "AuCu3"}, "name": "AuCu₃ on GaP(001)", "semiconductor": "GaP", "semiconductor_face": "(001)", "contact": "AuCu3", "contact_structure": "relaxed from COD 9013496", "contact_space_group": "Pm-3m", "spin": "none, so any magnetic order is left out", "terminating_element": null, "segregated_element": null, "method": "Periodic cells of alternating semiconductor and contact, each with two interfaces and its own orientation of the contact, which takes the strain. The learned potential PET-MAD chose each cell's endings and arrangement. Our DFT code then relaxed all but the semiconductor's middle in r²SCAN (PAW, 480 eV). A barrier joins r²SCAN's Fermi level to the bulk's HSE06 band edges through the electrostatic potential in that middle, with spin–orbit coupling in the valence edge. It and the interface energy are means of the cell's two interfaces. The interface energy is against the bulk semiconductor and the strained contact, whose strain energy is the learned potential's, at the chemical potentials given, which are in the middle of any range that is left free, and against the pure element for any added atoms. That with no reservoir has each cell at the potentials that favour it least, of those that the two crystals allow. A relaxation has settled once its forces are under 0.12 eV/Å and the next step promises under 0.03 eV, or once they are under 0.35 eV/Å and two steps have gained under 0.03 eV.", "check_against_measurements": {"summary": "This method failed its comparison with measurements on such contacts. Against 47 published barriers of cleanly laid contacts on III–V crystals, nearly all pure metals and two on an antimony-covered face, it was 0.30 eV off (root mean square), and 0.19 eV too low on average. The difference between two contacts on one crystal was 0.22 eV off, which is worse than the 0.17 eV of predicting none, though the difference between two semiconductors under one metal did beat that. These compounds, the ordered alloys and interface energies are unchecked. So these values are this method's, and aren't known to be a real contact's.", "properties": {}}, "notes": ["every interface is clean and at 0 K; the search lets the outer 3 to 4 Å of each crystal mix, which for a reactive metal can take up most or all of the contact, as that may be only 11 Å thick", "the search is short and can miss the lowest arrangement, and the barriers have no image lowering or band bending", "the k-mesh is shifted to leave out the zone's centre, so states at a band's very edge aren't sampled; a negative barrier means that the Fermi level lies in the band, and its size is rough", "VASP supplied the band edges' small steps from the k-mesh to the true extrema, and the spin–orbit shift"], "caution": "Some of these results are doubtful; see the notes after them.", "electron_barrier_eV": 1.31, "hole_barrier_eV": 0.92, "hse06_band_gap_eV": 2.23, "interface_energy_J_per_m2": 0.96, "interface_energy_with_no_reservoir_J_per_m2": 1.16, "values_are": "means over the cells", "cells_without_a_result": 0, "barrier_standard_error_eV": 0.08, "barrier_standard_error_is": "from the 0.14 eV by which such a contact's cells usually scatter", "chemical_potentials_against_the_elements_eV": {"Ga": -0.53, "P": -0.53, "Au": -0.08, "Cu": -0.03}, "cells": [{"contact_face": "(100)", "contact_strains_percent": [3.2, 3.2], "area_angstrom2": 59.4, "formula": "Au16Cu56Ga32P36", "electron_barrier_eV": 1.2, "hole_barrier_eV": 1.04, "interface_energy_J_per_m2": 0.73, "k_mesh": [4, 4, 1], "largest_force_eV_per_angstrom": 0.036, "relaxation_settled": true, "thickest_mixed_layer_angstrom": 0.0, "contact_atoms": 72, "contact_atoms_over_3.6_angstrom_from_the_semiconductors": 48, "structure_from_the_learned_potential": {"lattice_angstrom": [[7.707, 0.0, 0.0], [0.0, 7.707, 0.0], [0.003, 0.004, 38.942]], "species": ["Au", "Au", "Au", "Au", "Cu", "Cu", "Cu", "Cu", "Cu", "Cu", "Cu", "Cu", "Cu", "Cu", "Cu", "Cu", "P", "P", "P", "P", "Ga", "Ga", "Ga", "Ga", "P", "P", "P", "P", "Ga", "Ga", "Ga", "Ga", "P", "P", "P", "P", "Ga", "Ga", "Ga", "Ga", "P", "P", "P", "P", "Ga", "Ga", "Ga", "Ga", "P", "P", "P", "P", "Ga", "Ga", "Ga", "Ga", "P", "P", "P", "P", "Ga", "Ga", "Ga", "Ga", "P", "P", "P", "P", "Ga", "Ga", "Ga", "Ga", "P", "P", "P", "P", "Ga", "Ga", "Ga", "Ga", "P", "P", "P", "P", "Cu", "Cu", "Cu", "Cu", "Cu", "Cu", "Cu", "Cu", "Cu", "Cu", "Cu", "Cu", "Au", "Au", "Au", "Au", "Cu", "Cu", "Cu", "Cu", "Cu", "Cu", "Cu", "Cu", "Cu", "Au", "Cu", "Au", "Cu", "Au", "Cu", "Au", "Cu", "Cu", "Cu", "Cu", "Cu", "Cu", "Cu", "Cu", "Cu", "Au", "Cu", "Au", "Cu", "Au", "Cu", "Au", "Cu", "Cu", "Cu", "Cu", "Cu", "Cu", "Cu", "Cu"], "cartesian_positions_angstrom": [[1.932, 0.0, -13.409], [1.931, 3.853, -13.409], [5.785, 0.0, -13.409], [5.785, 3.854, -13.408], [0.004, 5.781, -13.395], [0.004, 1.928, -13.394], [3.858, 1.928, -13.394], [3.858, 5.781, -13.393], [1.928, 5.782, -11.59], [5.782, 5.783, -11.589], [1.928, 1.927, -11.589], [5.782, 1.927, -11.588], [3.857, 3.85, -11.508], [0.004, 3.849, -11.507], [0.004, 7.703, -11.507], [3.857, 7.703, -11.507], [0.001, 5.776, -10.274], [3.855, 1.923, -10.274], [0.001, 1.923, -10.274], [3.854, 5.776, -10.274], [5.781, 5.78, -8.83], [1.928, 5.78, -8.83], [5.781, 1.926, -8.83], [1.928, 1.926, -8.83], [5.782, -0.001, -7.492], [1.929, 3.853, -7.492], [5.782, 3.853, -7.492], [1.929, -0.001, -7.492], [3.856, 3.855, -6.124], [3.856, 0.001, -6.124], [0.002, 3.855, -6.124], [0.002, 0.001, -6.125], [3.854, 5.781, -4.769], [3.854, 1.927, -4.769], [0.0, 5.781, -4.769], [0.0, 1.927, -4.769], [5.781, 1.927, -3.406], [5.781, 5.781, -3.406], [1.927, 1.927, -3.406], [1.927, 5.781, -3.406], [5.781, 3.854, -2.044], [5.781, 0.0, -2.044], [1.927, 3.854, -2.044], [1.927, 0.0, -2.044], [0.0, 0.0, -0.681], [0.0, 3.854, -0.681], [3.854, 0.0, -0.681], [3.854, 3.854, -0.681], [0.0, 1.927, 0.681], [0.0, 5.781, 0.681], [3.854, 1.927, 0.681], [3.854, 5.781, 0.681], [1.927, 5.781, 2.044], [1.927, 1.927, 2.044], [5.781, 5.781, 2.044], [5.781, 1.927, 2.044], [1.927, 0.0, 3.406], [1.927, 3.854, 3.406], [5.781, 0.0, 3.406], [5.781, 3.854, 3.406], [3.854, 3.854, 4.769], [3.854, 0.0, 4.769], [7.708, 3.854, 4.769], [7.708, 0.0, 4.769], [3.852, 5.78, 6.133], [3.852, 1.926, 6.133], [7.706, 5.78, 6.133], [7.706, 1.926, 6.133], [5.78, 5.781, 7.491], [5.78, 1.927, 7.491], [1.926, 1.927, 7.491], [1.926, 5.781, 7.491], [5.779, 7.707, 8.856], [5.779, 3.853, 8.857], [1.925, 7.707, 8.857], [1.925, 3.853, 8.857], [-0.002, 7.708, 10.196], [3.852, 7.707, 10.196], [3.852, 3.854, 10.197], [-0.001, 3.853, 10.197], [3.856, 1.926, 11.64], [0.004, 5.779, 11.64], [0.003, 1.925, 11.641], [3.857, 5.779, 11.641], [5.782, 1.927, 12.873], [1.929, 5.781, 12.874], [5.783, 5.781, 12.874], [1.929, 1.926, 12.874], [3.855, 3.853, 12.959], [0.0, 3.854, 12.959], [3.855, 0.0, 12.959], [0.002, 7.706, 12.96], [0.003, 1.929, 14.762], [3.857, 5.782, 14.763], [0.003, 5.782, 14.764], [3.856, 1.929, 14.765], [1.93, 3.855, 14.776], [5.783, 0.002, 14.776], [5.783, 3.855, 14.776], [1.93, 0.001, 14.776], [1.929, 1.929, 16.561], [3.858, 0.002, 16.559], [1.93, 5.782, 16.562], [3.857, 3.856, 16.559], [5.783, 1.929, 16.562], [0.004, 0.002, 16.559], [5.783, 5.782, 16.561], [0.004, 3.856, 16.559], [3.858, 1.929, 18.357], [1.931, 0.002, 18.359], [3.858, 5.783, 18.357], [1.931, 3.856, 18.359], [0.004, 1.929, 18.357], [5.785, 0.002, 18.359], [0.004, 5.783, 18.357], [5.785, 3.856, 18.359], [1.93, 1.93, 20.155], [3.859, 0.003, 20.156], [1.93, 5.783, 20.155], [3.859, 3.856, 20.156], [5.784, 1.93, 20.155], [0.005, 0.003, 20.156], [5.784, 5.783, 20.155], [0.005, 3.856, 20.156], [3.859, 1.93, 21.953], [1.933, 0.003, 21.953], [3.859, 5.784, 21.953], [1.933, 3.857, 21.953], [0.006, 1.93, 21.953], [5.787, 0.003, 21.953], [0.006, 5.784, 21.953], [5.787, 3.857, 21.953], [1.932, 1.93, 23.751], [3.861, 0.004, 23.749], [1.932, 5.784, 23.752], [3.861, 3.858, 23.749], [5.786, 1.93, 23.751], [0.007, 0.004, 23.749], [5.786, 5.784, 23.752], [0.007, 3.858, 23.749]]}, "structure_relaxed_in_r2scan": {"lattice_angstrom": [[7.707, 0.0, 0.0], [0.0, 7.707, 0.0], [0.003, 0.002, 38.851]], "species": ["Au", "Au", "Au", "Au", "Cu", "Cu", "Cu", "Cu", "Cu", "Cu", "Cu", "Cu", "Cu", "Cu", "Cu", "Cu", "P", "P", "P", "P", "Ga", "Ga", "Ga", "Ga", "P", "P", "P", "P", "Ga", "Ga", "Ga", "Ga", "P", "P", "P", "P", "Ga", "Ga", "Ga", "Ga", "P", "P", "P", "P", "Ga", "Ga", "Ga", "Ga", "P", "P", "P", "P", "Ga", "Ga", "Ga", "Ga", "P", "P", "P", "P", "Ga", "Ga", "Ga", "Ga", "P", "P", "P", "P", "Ga", "Ga", "Ga", "Ga", "P", "P", "P", "P", "Ga", "Ga", "Ga", "Ga", "P", "P", "P", "P", "Cu", "Cu", "Cu", "Cu", "Cu", "Cu", "Cu", "Cu", "Cu", "Cu", "Cu", "Cu", "Au", "Au", "Au", "Au", "Cu", "Cu", "Cu", "Cu", "Cu", "Cu", "Cu", "Cu", "Cu", "Au", "Cu", "Au", "Cu", "Au", "Cu", "Au", "Cu", "Cu", "Cu", "Cu", "Cu", "Cu", "Cu", "Cu", "Cu", "Au", "Cu", "Au", "Cu", "Au", "Cu", "Au", "Cu", "Cu", "Cu", "Cu", "Cu", "Cu", "Cu", "Cu"], "cartesian_positions_angstrom": [[1.929, 0.001, -13.393], [1.929, 3.855, -13.393], [5.782, 0.001, -13.393], [5.782, 3.855, -13.392], [0.002, 5.782, -13.386], [0.002, 1.928, -13.386], [3.856, 1.928, -13.386], [3.856, 5.782, -13.386], [1.928, 5.782, -11.606], [5.782, 5.782, -11.606], [1.928, 1.928, -11.606], [5.782, 1.928, -11.606], [3.855, 3.853, -11.506], [0.002, 3.853, -11.506], [0.002, 7.706, -11.506], [3.855, 7.706, -11.506], [0.001, 5.779, -10.286], [3.855, 1.926, -10.286], [0.001, 1.925, -10.286], [3.855, 5.779, -10.286], [5.782, 5.781, -8.855], [1.928, 5.781, -8.854], [5.782, 1.927, -8.855], [1.928, 1.927, -8.854], [5.781, 0.0, -7.504], [1.928, 3.854, -7.503], [5.781, 3.854, -7.504], [1.928, 0.001, -7.503], [3.855, 3.854, -6.139], [3.855, -0.0, -6.139], [0.001, 3.854, -6.139], [0.001, -0.0, -6.139], [3.854, 5.781, -4.769], [3.854, 1.927, -4.769], [0.0, 5.781, -4.769], [0.0, 1.927, -4.769], [5.781, 1.927, -3.406], [5.781, 5.781, -3.406], [1.927, 1.927, -3.406], [1.927, 5.781, -3.406], [5.781, 3.854, -2.044], [5.781, 0.0, -2.044], [1.927, 3.854, -2.044], [1.927, 0.0, -2.044], [0.0, 0.0, -0.681], [0.0, 3.854, -0.681], [3.854, 0.0, -0.681], [3.854, 3.854, -0.681], [0.0, 1.927, 0.681], [0.0, 5.781, 0.681], [3.854, 1.927, 0.681], [3.854, 5.781, 0.681], [1.927, 5.781, 2.044], [1.927, 1.927, 2.044], [5.781, 5.781, 2.044], [5.781, 1.927, 2.044], [1.927, 0.0, 3.406], [1.927, 3.854, 3.406], [5.781, 0.0, 3.406], [5.781, 3.854, 3.406], [3.854, 3.854, 4.769], [3.854, 0.0, 4.769], [7.708, 3.854, 4.769], [7.708, 0.0, 4.769], [3.853, 5.781, 6.139], [3.853, 1.927, 6.139], [7.707, 5.781, 6.139], [7.707, 1.927, 6.139], [5.78, 5.781, 7.511], [5.78, 1.927, 7.511], [1.927, 1.927, 7.512], [1.927, 5.781, 7.512], [5.781, 7.708, 8.88], [5.781, 3.854, 8.88], [1.927, 7.708, 8.88], [1.927, 3.854, 8.88], [0.0, 7.708, 10.236], [3.854, 7.708, 10.236], [3.854, 3.854, 10.236], [0.0, 3.854, 10.236], [3.856, 1.927, 11.672], [0.003, 5.781, 11.672], [0.002, 1.927, 11.672], [3.856, 5.781, 11.672], [5.783, 1.928, 12.896], [1.93, 5.782, 12.896], [5.783, 5.782, 12.896], [1.929, 1.927, 12.896], [3.856, 3.854, 12.998], [0.002, 3.854, 12.998], [3.856, 0.001, 12.998], [0.003, 7.708, 12.999], [0.003, 1.928, 14.784], [3.857, 5.782, 14.784], [0.003, 5.782, 14.784], [3.857, 1.928, 14.784], [1.93, 3.855, 14.791], [5.784, 0.001, 14.791], [5.784, 3.855, 14.791], [1.93, 0.001, 14.791], [1.93, 1.929, 16.571], [3.858, 0.002, 16.561], [1.93, 5.782, 16.571], [3.857, 3.856, 16.561], [5.784, 1.928, 16.571], [0.004, 0.002, 16.561], [5.784, 5.782, 16.571], [0.004, 3.855, 16.561], [3.858, 1.929, 18.342], [1.931, 0.002, 18.353], [3.858, 5.782, 18.342], [1.931, 3.856, 18.353], [0.004, 1.929, 18.342], [5.785, 0.002, 18.353], [0.004, 5.782, 18.342], [5.785, 3.856, 18.353], [1.931, 1.929, 20.135], [3.858, 0.002, 20.13], [1.931, 5.783, 20.134], [3.858, 3.856, 20.13], [5.785, 1.929, 20.135], [0.005, 0.002, 20.13], [5.785, 5.783, 20.134], [0.005, 3.856, 20.13], [3.859, 1.929, 21.922], [1.932, 0.002, 21.909], [3.859, 5.783, 21.922], [1.932, 3.856, 21.909], [0.005, 1.929, 21.922], [5.786, 0.003, 21.909], [0.005, 5.783, 21.922], [5.786, 3.856, 21.909], [1.932, 1.93, 23.697], [3.859, 0.002, 23.686], [1.932, 5.783, 23.697], [3.859, 3.856, 23.687], [5.786, 1.93, 23.697], [0.005, 0.003, 23.687], [5.786, 5.783, 23.697], [0.005, 3.856, 23.687]]}}, {"contact_face": "(100)", "contact_strains_percent": [3.2, 3.2], "area_angstrom2": 74.3, "formula": "Au26Cu67Ga44P40", "electron_barrier_eV": 1.38, "hole_barrier_eV": 0.85, "interface_energy_J_per_m2": 1.06, "rough_electron_barriers_at_the_semiconductors_upper_and_lower_faces_from_the_field_in_its_middle_eV": [1.58, 1.18], "k_mesh": [4, 4, 1], "largest_force_eV_per_angstrom": 0.048, "relaxation_settled": true, "thickest_mixed_layer_angstrom": 0.1, "contact_atoms": 93, "contact_atoms_over_3.6_angstrom_from_the_semiconductors": 71, "structure_from_the_learned_potential": {"lattice_angstrom": [[3.854, 7.707, 0.0], [-7.707, 3.854, 0.0], [3.418, 3.109, 40.193]], "species": ["Cu", "Cu", "Cu", "Cu", "Cu", "Cu", "Cu", "Cu", "Cu", "Cu", "Cu", "Cu", "Cu", "Cu", "Au", "Au", "Cu", "Au", "Au", "Au", "Cu", "Cu", "Ga", "Ga", "Ga", "Ga", "Ga", "P", "P", "P", "P", "P", "Ga", "Ga", "Ga", "Ga", "Ga", "P", "P", "P", "P", "P", "Ga", "Ga", "Ga", "Ga", "Ga", "P", "P", "P", "P", "P", "Ga", "Ga", "Ga", "Ga", "Ga", "P", "P", "P", "P", "P", "Ga", "Ga", "Ga", "Ga", "Ga", "P", "P", "P", "P", "P", "Ga", "Ga", "Ga", "Ga", "Ga", "P", "P", "P", "P", "P", "Ga", "Ga", "Ga", "Ga", "Ga", "P", "P", "P", "P", "P", "Ga", "Ga", "Ga", "Ga", "Ga", "P", "P", "P", "P", "P", "Ga", "Ga", "Au", "Ga", "Ga", "Au", "Au", "Au", "Cu", "Au", "Au", "Cu", "Cu", "Cu", "Cu", "Cu", "Cu", "Cu", "Cu", "Cu", "Cu", "Cu", "Cu", "Cu", "Cu", "Cu", "Au", "Cu", "Au", "Cu", "Au", "Cu", "Au", "Cu", "Au", "Cu", "Cu", "Cu", "Cu", "Cu", "Cu", "Cu", "Cu", "Cu", "Cu", "Cu", "Au", "Cu", "Au", "Cu", "Au", "Cu", "Au", "Cu", "Au", "Cu", "Cu", "Cu", "Cu", "Cu", "Cu", "Cu", "Cu", "Cu", "Cu", "Cu", "Au", "Cu", "Au", "Cu", "Au", "Cu", "Au", "Cu", "Au"], "cartesian_positions_angstrom": [[-2.034, 8.904, -15.52], [-2.375, 6.126, -15.468], [-5.544, 3.886, -15.525], [-2.802, 3.464, -15.478], [0.607, 8.47, -15.45], [-0.566, 0.387, -15.473], [-5.219, 6.558, -15.472], [-0.117, 3.118, -15.397], [-4.87, 9.306, -15.429], [0.249, 5.77, -15.328], [-1.689, 1.925, -13.801], [-3.983, 5.05, -13.863], [-0.96, 7.376, -13.761], [-3.234, 10.411, -13.829], [-3.614, 7.73, -13.802], [-4.415, 2.392, -13.673], [1.45, 4.205, -13.632], [-6.689, 5.326, -13.624], [-1.322, 4.51, -13.45], [1.768, 7.036, -13.453], [-2.336, 6.373, -11.92], [-2.203, 8.946, -11.922], [3.604, 7.725, -11.75], [-3.506, 3.846, -11.729], [0.081, 7.641, -11.601], [0.284, 3.886, -11.521], [-4.707, 7.723, -11.513], [-3.864, 9.668, -10.293], [-0.048, 1.897, -10.277], [0.056, 9.639, -10.285], [-3.902, 5.748, -10.259], [-0.009, 5.787, -10.14], [-1.914, 1.93, -8.835], [-1.913, 9.641, -8.903], [-5.852, 5.719, -8.869], [-1.968, 5.802, -8.827], [1.93, 5.802, -8.805], [-5.778, 7.678, -7.52], [-1.935, 3.86, -7.489], [-5.779, 3.827, -7.494], [1.941, 7.722, -7.466], [-1.934, 7.735, -7.506], [-0.006, 7.71, -6.127], [-3.851, 3.851, -6.122], [-3.858, 7.709, -6.132], [0.009, 0.0, -6.114], [0.003, 3.856, -6.132], [-3.854, 1.927, -4.769], [-3.854, 5.781, -4.769], [-3.854, 9.634, -4.769], [0.0, 1.927, -4.769], [0.0, 5.781, -4.769], [1.927, 5.781, -3.406], [-1.927, 1.927, -3.406], [-1.927, 5.781, -3.406], [-1.927, 9.634, -3.406], [-5.781, 5.781, -3.406], [1.927, 7.708, -2.044], [-1.927, 3.854, -2.044], [-1.927, 7.708, -2.044], [-5.781, 3.854, -2.044], [1.927, 3.854, -2.044], [-3.854, 7.708, -0.681], [0.0, 0.0, -0.681], [0.0, 3.854, -0.681], [0.0, 7.708, -0.681], [-3.854, 3.854, -0.681], [-3.854, 9.634, 0.681], [0.0, 1.927, 0.681], [0.0, 5.781, 0.681], [0.0, 9.634, 0.681], [-3.854, 5.781, 0.681], [-1.927, 5.781, 2.044], [-1.927, 9.634, 2.044], [-5.781, 5.781, 2.044], [1.927, 5.781, 2.044], [-1.927, 1.927, 2.044], [-1.927, 7.708, 3.406], [-5.781, 3.854, 3.406], [1.927, 3.854, 3.406], [1.927, 7.708, 3.406], [-1.927, 3.854, 3.406], [0.0, 3.854, 4.769], [0.0, 7.708, 4.769], [-3.854, 3.854, 4.769], [-3.854, 7.708, 4.769], [-3.854, 11.561, 4.769], [0.043, 5.779, 6.112], [-0.024, 9.632, 6.124], [-3.851, 5.782, 6.123], [-3.838, 9.642, 6.144], [-0.043, 1.917, 6.132], [-1.882, 5.772, 7.442], [-5.81, 5.772, 7.461], [1.955, 5.797, 7.515], [-1.985, 1.891, 7.517], [-1.915, 9.68, 7.539], [-1.97, 7.686, 8.841], [-1.878, 3.848, 8.841], [1.925, 3.843, 8.851], [-5.728, 3.913, 8.897], [1.857, 7.682, 8.928], [-3.784, 4.415, 10.095], [-3.88, 7.194, 10.143], [0.013, 0.292, 10.169], [-0.086, 7.377, 10.224], [0.027, 3.824, 10.262], [-0.839, 5.524, 12.002], [-6.455, 6.14, 12.059], [2.016, 7.777, 12.147], [-3.667, 5.791, 12.138], [-4.026, 3.054, 12.219], [-3.285, 8.55, 12.211], [-1.359, 2.754, 12.247], [1.769, 5.023, 12.268], [-6.686, 3.461, 12.406], [-0.624, 8.174, 12.458], [-2.46, 4.338, 13.895], [-4.852, 7.292, 13.909], [0.184, 3.895, 13.93], [-2.163, 6.894, 13.947], [-5.17, 4.719, 13.948], [-0.222, 1.178, 13.959], [-4.48, 10.083, 13.966], [0.596, 6.572, 14.006], [-2.848, 1.586, 14.03], [-1.749, 9.684, 14.062], [-3.667, 5.819, 15.752], [-3.314, 8.492, 15.748], [1.73, 5.029, 15.754], [2.124, 7.741, 15.812], [-0.591, 8.123, 15.752], [-4.022, 3.156, 15.759], [-6.751, 3.516, 15.755], [-6.378, 6.205, 15.756], [-1.341, 2.749, 15.755], [-0.958, 5.424, 15.763], [-2.126, 6.973, 17.548], [-4.826, 7.347, 17.563], [-4.429, 10.039, 17.563], [0.563, 6.582, 17.564], [-2.908, 1.591, 17.551], [-1.742, 9.671, 17.527], [-5.209, 4.663, 17.551], [-0.191, 1.208, 17.564], [0.189, 3.893, 17.572], [-2.504, 4.291, 17.567], [-3.666, 5.814, 19.364], [-3.269, 8.511, 19.351], [1.731, 5.047, 19.35], [2.112, 7.755, 19.338], [-0.584, 8.137, 19.351], [-4.056, 3.119, 19.35], [-6.745, 3.5, 19.34], [-6.359, 6.195, 19.356], [-1.361, 2.742, 19.354], [-0.972, 5.442, 19.366], [-2.13, 6.98, 21.156], [-4.833, 7.354, 21.142], [-4.438, 10.063, 21.121], [0.591, 6.609, 21.143], [-2.892, 1.581, 21.163], [-1.73, 9.677, 21.157], [-5.209, 4.652, 21.16], [-0.203, 1.193, 21.135], [0.186, 3.886, 21.136], [-2.522, 4.267, 21.161], [-3.686, 5.822, 22.949], [-3.308, 8.531, 22.919], [1.733, 5.044, 22.94], [2.161, 7.731, 22.95], [-0.567, 8.138, 22.952], [-4.06, 3.121, 22.976], [-6.751, 3.512, 22.947], [-6.395, 6.201, 22.942], [-1.35, 2.723, 22.954], [-0.944, 5.442, 22.909]]}, "structure_relaxed_in_r2scan": {"lattice_angstrom": [[3.854, 7.707, 0.0], [-7.707, 3.854, 0.0], [3.445, 3.12, 40.185]], "species": ["Cu", "Cu", "Cu", "Cu", "Cu", "Cu", "Cu", "Cu", "Cu", "Cu", "Cu", "Cu", "Cu", "Cu", "Au", "Au", "Cu", "Au", "Au", "Au", "Cu", "Cu", "Ga", "Ga", "Ga", "Ga", "Ga", "P", "P", "P", "P", "P", "Ga", "Ga", "Ga", "Ga", "Ga", "P", "P", "P", "P", "P", "Ga", "Ga", "Ga", "Ga", "Ga", "P", "P", "P", "P", "P", "Ga", "Ga", "Ga", "Ga", "Ga", "P", "P", "P", "P", "P", "Ga", "Ga", "Ga", "Ga", "Ga", "P", "P", "P", "P", "P", "Ga", "Ga", "Ga", "Ga", "Ga", "P", "P", "P", "P", "P", "Ga", "Ga", "Ga", "Ga", "Ga", "P", "P", "P", "P", "P", "Ga", "Ga", "Ga", "Ga", "Ga", "P", "P", "P", "P", "P", "Ga", "Ga", "Au", "Ga", "Ga", "Au", "Au", "Au", "Cu", "Au", "Au", "Cu", "Cu", "Cu", "Cu", "Cu", "Cu", "Cu", "Cu", "Cu", "Cu", "Cu", "Cu", "Cu", "Cu", "Cu", "Au", "Cu", "Au", "Cu", "Au", "Cu", "Au", "Cu", "Au", "Cu", "Cu", "Cu", "Cu", "Cu", "Cu", "Cu", "Cu", "Cu", "Cu", "Cu", "Au", "Cu", "Au", "Cu", "Au", "Cu", "Au", "Cu", "Au", "Cu", "Cu", "Cu", "Cu", "Cu", "Cu", "Cu", "Cu", "Cu", "Cu", "Cu", "Au", "Cu", "Au", "Cu", "Au", "Cu", "Au", "Cu", "Au"], "cartesian_positions_angstrom": [[-2.05, 8.91, -15.539], [-2.375, 6.11, -15.469], [-5.563, 3.887, -15.538], [-2.814, 3.448, -15.491], [0.573, 8.48, -15.466], [-0.591, 0.377, -15.496], [-5.249, 6.539, -15.492], [-0.131, 3.116, -15.415], [-4.9, 9.304, -15.439], [0.229, 5.765, -15.322], [-1.704, 1.908, -13.81], [-4.009, 5.052, -13.855], [-0.974, 7.39, -13.754], [-3.255, 10.404, -13.818], [-3.635, 7.726, -13.842], [-4.439, 2.416, -13.677], [1.432, 4.184, -13.62], [-6.717, 5.304, -13.637], [-1.348, 4.473, -13.442], [1.752, 7.043, -13.465], [-2.375, 6.356, -11.967], [-2.199, 8.905, -11.957], [3.567, 7.766, -11.744], [-3.477, 3.833, -11.724], [0.082, 7.636, -11.585], [0.264, 3.894, -11.5], [-4.722, 7.725, -11.529], [-3.841, 9.683, -10.326], [-0.04, 1.909, -10.245], [0.091, 9.644, -10.267], [-3.899, 5.744, -10.272], [0.02, 5.79, -10.113], [-1.905, 1.936, -8.811], [-1.898, 9.652, -8.918], [-5.832, 5.724, -8.863], [-1.965, 5.799, -8.841], [1.963, 5.81, -8.805], [-5.762, 7.685, -7.516], [-1.929, 3.87, -7.478], [-5.773, 3.828, -7.491], [1.948, 7.723, -7.454], [-1.929, 7.738, -7.517], [-0.006, 7.707, -6.131], [-3.849, 3.851, -6.122], [-3.849, 7.708, -6.135], [0.017, -0.002, -6.112], [0.013, 3.859, -6.136], [-3.854, 1.927, -4.769], [-3.854, 5.781, -4.769], [-3.854, 9.634, -4.769], [0.0, 1.927, -4.769], [0.0, 5.781, -4.769], [1.927, 5.781, -3.406], [-1.927, 1.927, -3.406], [-1.927, 5.781, -3.406], [-1.927, 9.634, -3.406], [-5.781, 5.781, -3.406], [1.927, 7.708, -2.044], [-1.927, 3.854, -2.044], [-1.927, 7.708, -2.044], [-5.781, 3.854, -2.044], [1.927, 3.854, -2.044], [-3.854, 7.708, -0.681], [0.0, 0.0, -0.681], [0.0, 3.854, -0.681], [0.0, 7.708, -0.681], [-3.854, 3.854, -0.681], [-3.854, 9.634, 0.681], [0.0, 1.927, 0.681], [0.0, 5.781, 0.681], [0.0, 9.634, 0.681], [-3.854, 5.781, 0.681], [-1.927, 5.781, 2.044], [-1.927, 9.634, 2.044], [-5.781, 5.781, 2.044], [1.927, 5.781, 2.044], [-1.927, 1.927, 2.044], [-1.927, 7.708, 3.406], [-5.781, 3.854, 3.406], [1.927, 3.854, 3.406], [1.927, 7.708, 3.406], [-1.927, 3.854, 3.406], [0.0, 3.854, 4.769], [0.0, 7.708, 4.769], [-3.854, 3.854, 4.769], [-3.854, 7.708, 4.769], [-3.854, 11.561, 4.769], [0.044, 5.779, 6.111], [-0.025, 9.636, 6.128], [-3.855, 5.78, 6.127], [-3.832, 9.641, 6.142], [-0.046, 1.918, 6.131], [-1.88, 5.769, 7.441], [-5.818, 5.774, 7.465], [1.962, 5.79, 7.51], [-1.986, 1.891, 7.517], [-1.921, 9.679, 7.545], [-1.962, 7.682, 8.824], [-1.879, 3.844, 8.839], [1.926, 3.85, 8.852], [-5.747, 3.914, 8.89], [1.847, 7.675, 8.905], [-3.796, 4.412, 10.095], [-3.868, 7.199, 10.138], [-0.016, 0.375, 10.163], [-0.083, 7.375, 10.215], [0.027, 3.823, 10.258], [-0.808, 5.53, 12.019], [-6.477, 6.123, 12.051], [2.016, 7.769, 12.156], [-3.665, 5.788, 12.138], [-4.025, 3.038, 12.214], [-3.286, 8.552, 12.211], [-1.371, 2.752, 12.209], [1.782, 5.006, 12.252], [-6.698, 3.456, 12.374], [-0.622, 8.177, 12.447], [-2.45, 4.332, 13.903], [-4.86, 7.288, 13.918], [0.189, 3.886, 13.937], [-2.161, 6.895, 13.964], [-5.173, 4.712, 13.947], [-0.228, 1.171, 13.966], [-4.476, 10.081, 13.978], [0.609, 6.572, 14.024], [-2.858, 1.592, 14.044], [-1.759, 9.682, 14.063], [-3.666, 5.815, 15.751], [-3.318, 8.486, 15.767], [1.735, 5.027, 15.762], [2.126, 7.747, 15.821], [-0.597, 8.126, 15.749], [-4.032, 3.16, 15.779], [-6.753, 3.511, 15.753], [-6.381, 6.19, 15.76], [-1.346, 2.746, 15.759], [-0.954, 5.421, 15.772], [-2.13, 6.967, 17.554], [-4.835, 7.334, 17.564], [-4.434, 10.039, 17.57], [0.562, 6.588, 17.568], [-2.909, 1.588, 17.569], [-1.738, 9.665, 17.542], [-5.215, 4.665, 17.565], [-0.191, 1.212, 17.571], [0.2, 3.896, 17.572], [-2.501, 4.294, 17.572], [-3.668, 5.81, 19.366], [-3.279, 8.509, 19.34], [1.73, 5.048, 19.346], [2.118, 7.758, 19.342], [-0.583, 8.137, 19.349], [-4.058, 3.124, 19.348], [-6.747, 3.502, 19.354], [-6.367, 6.194, 19.362], [-1.358, 2.745, 19.348], [-0.965, 5.437, 19.367], [-2.128, 6.987, 21.126], [-4.833, 7.351, 21.134], [-4.436, 10.056, 21.116], [0.596, 6.613, 21.129], [-2.886, 1.592, 21.158], [-1.732, 9.678, 21.136], [-5.207, 4.654, 21.159], [-0.206, 1.195, 21.138], [0.185, 3.888, 21.139], [-2.518, 4.262, 21.152], [-3.682, 5.821, 22.928], [-3.302, 8.53, 22.896], [1.735, 5.046, 22.932], [2.164, 7.732, 22.931], [-0.556, 8.14, 22.935], [-4.056, 3.117, 22.968], [-6.75, 3.519, 22.94], [-6.398, 6.202, 22.931], [-1.345, 2.726, 22.955], [-0.951, 5.459, 22.881]]}}, {"contact_face": "(111)", "contact_strains_percent": [3.2, -0.7], "area_angstrom2": 74.3, "formula": "Au22Cu63Ga40P40", "electron_barrier_eV": 1.36, "hole_barrier_eV": 0.87, "interface_energy_J_per_m2": 1.1, "rough_electron_barriers_at_the_semiconductors_upper_and_lower_faces_from_the_field_in_its_middle_eV": [1.41, 1.31], "k_mesh": [6, 2, 1], "largest_force_eV_per_angstrom": 0.033, "relaxation_settled": true, "thickest_mixed_layer_angstrom": 0.0, "contact_atoms": 85, "contact_atoms_over_3.6_angstrom_from_the_semiconductors": 60, "structure_from_the_learned_potential": {"lattice_angstrom": [[3.854, 3.854, 0.0], [-11.561, 7.707, 0.0], [3.468, -1.658, 37.359]], "species": ["Cu", "Cu", "Au", "Cu", "Cu", "Cu", "Cu", "Cu", "Cu", "Cu", "Au", "Au", "Cu", "Cu", "Cu", "Cu", "Au", "Cu", "Au", "Cu", "Au", "Cu", "Cu", "Cu", "P", "P", "P", "P", "Cu", "P", "Ga", "Ga", "Ga", "Ga", "Ga", "P", "P", "P", "P", "P", "Ga", "Ga", "Ga", "Ga", "Ga", "P", "P", "P", "P", "P", "Ga", "Ga", "Ga", "Ga", "Ga", "P", "P", "P", "P", "P", "Ga", "Ga", "Ga", "Ga", "Ga", "P", "P", "P", "P", "P", "Ga", "Ga", "Ga", "Ga", "Ga", "P", "P", "P", "P", "P", "Ga", "Ga", "Ga", "Ga", "Ga", "P", "P", "P", "P", "P", "Ga", "Ga", "Ga", "Ga", "Ga", "P", "P", "P", "P", "P", "Ga", "Ga", "Ga", "Ga", "Ga", "Au", "Au", "Au", "Cu", "Cu", "Cu", "Au", "Cu", "Cu", "Cu", "Cu", "Cu", "Au", "Cu", "Cu", "Cu", "Cu", "Au", "Cu", "Cu", "Cu", "Cu", "Au", "Cu", "Cu", "Cu", "Cu", "Cu", "Cu", "Cu", "Cu", "Cu", "Cu", "Au", "Au", "Au", "Cu", "Cu", "Cu", "Cu", "Cu", "Cu", "Cu", "Cu", "Cu", "Au", "Au", "Au", "Cu", "Cu", "Cu", "Cu", "Cu", "Cu", "Cu", "Cu", "Cu", "Au", "Au", "Au"], "cartesian_positions_angstrom": [[-0.159, 0.205, -14.41], [1.764, 2.107, -14.384], [-7.22, 9.189, -14.439], [-4.659, 8.56, -14.34], [-3.986, 6.013, -14.316], [-3.342, 3.48, -14.297], [-9.127, 7.25, -14.331], [-1.43, 5.373, -14.255], [1.119, 4.72, -14.308], [-6.555, 6.653, -14.304], [-0.809, 2.828, -14.271], [-5.916, 4.103, -14.242], [0.341, 1.554, -12.331], [-6.73, 10.642, -12.321], [-3.619, 7.442, -12.208], [-8.738, 8.655, -12.26], [2.221, 3.57, -12.299], [-0.926, 6.868, -12.168], [-8.018, 6.142, -12.179], [-2.35, 2.278, -12.157], [-2.858, 4.883, -12.128], [-6.208, 8.141, -12.19], [-5.394, 5.697, -12.111], [-0.321, 4.054, -11.812], [-0.043, 5.827, -10.365], [-7.609, 9.418, -10.369], [-0.013, 2.309, -10.23], [-3.911, 6.496, -10.126], [-11.43, 7.803, -10.281], [-3.823, 8.829, -10.082], [-9.576, 9.67, -8.954], [-1.978, 1.998, -8.927], [-1.902, 5.868, -8.887], [-5.794, 9.461, -8.84], [-5.793, 5.744, -8.791], [-9.634, 7.672, -7.598], [1.961, 3.886, -7.546], [-1.95, 3.908, -7.534], [-5.708, 3.849, -7.426], [-5.857, 7.639, -7.397], [-7.692, 11.566, -6.161], [-3.85, 7.701, -6.125], [-7.785, 7.703, -6.103], [0.015, 3.86, -6.172], [-3.801, 3.86, -6.09], [0.0, 1.927, -4.769], [-7.708, 5.781, -4.769], [-7.708, 9.634, -4.769], [0.0, 5.781, -4.769], [-3.854, 5.781, -4.769], [-5.781, 9.634, -3.406], [-1.927, 5.781, -3.406], [-5.781, 5.781, -3.406], [1.927, 1.927, -3.406], [-1.927, 1.927, -3.406], [-9.634, 7.708, -2.044], [-1.927, 7.708, -2.044], [-5.781, 7.708, -2.044], [1.927, 3.854, -2.044], [-1.927, 3.854, -2.044], [-3.854, 7.708, -0.681], [0.0, 3.854, -0.681], [-3.854, 3.854, -0.681], [-7.708, 7.708, -0.681], [3.854, 3.854, -0.681], [-7.708, 5.781, 0.681], [0.0, 5.781, 0.681], [-3.854, 5.781, 0.681], [-7.708, 9.634, 0.681], [0.0, 1.927, 0.681], [-1.927, 5.781, 2.044], [-9.634, 9.634, 2.044], [-1.927, 1.927, 2.044], [-5.781, 5.781, 2.044], [-5.781, 9.634, 2.044], [-1.927, 7.708, 3.406], [1.927, 3.854, 3.406], [-1.927, 3.854, 3.406], [-5.781, 7.708, 3.406], [-9.634, 7.708, 3.406], [0.0, 3.854, 4.769], [-7.708, 7.708, 4.769], [3.854, 3.854, 4.769], [-3.854, 3.854, 4.769], [-3.854, 7.708, 4.769], [0.016, 5.777, 6.142], [-7.717, 9.637, 6.152], [0.035, 1.928, 6.128], [-3.881, 5.776, 6.103], [-7.725, 5.781, 6.138], [-1.966, 5.76, 7.439], [-5.79, 5.762, 7.48], [-1.866, 1.933, 7.485], [-5.794, 9.658, 7.513], [1.929, 1.939, 7.546], [-1.94, 7.662, 8.824], [-5.78, 7.688, 8.852], [-1.928, 3.871, 8.852], [1.935, 3.895, 8.913], [-9.642, 7.714, 8.935], [-0.033, 4.503, 10.134], [-3.859, 3.395, 10.135], [-3.851, 7.613, 10.217], [-7.659, 7.565, 10.275], [-0.021, 0.078, 10.375], [-7.333, 5.534, 11.996], [-6.216, 9.842, 12.221], [-4.622, 4.762, 12.193], [-0.169, 5.957, 12.194], [-1.505, 1.435, 12.303], [-2.173, 3.946, 12.281], [0.357, 3.348, 12.33], [-2.831, 6.712, 12.309], [-5.297, 7.329, 12.336], [-8.689, 10.456, 12.39], [-10.55, 8.574, 12.435], [-8.115, 8.044, 12.535], [-1.705, 5.549, 14.365], [0.838, 4.894, 14.43], [-6.177, 4.294, 14.386], [-3.646, 3.599, 14.399], [-4.956, 8.808, 14.429], [-6.84, 6.852, 14.5], [1.477, 2.307, 14.516], [-1.11, 2.963, 14.473], [-9.477, 7.432, 14.524], [-4.289, 6.174, 14.437], [-0.479, 0.403, 14.563], [-7.499, 9.424, 14.555], [1.902, 3.796, 16.656], [-7.07, 10.881, 16.673], [0.002, 1.895, 16.654], [-8.337, 6.372, 16.613], [-5.743, 5.719, 16.589], [-6.395, 8.313, 16.625], [-3.182, 5.082, 16.536], [-0.642, 4.446, 16.582], [-1.27, 7.006, 16.536], [-8.988, 8.938, 16.665], [-3.822, 7.664, 16.543], [-2.571, 2.511, 16.6], [-10.462, 8.492, 18.8], [-7.871, 7.841, 18.763], [-8.528, 10.421, 18.798], [-5.289, 7.19, 18.704], [-2.728, 6.535, 18.695], [-7.227, 5.256, 18.707], [-0.177, 5.906, 18.742], [-1.469, 1.423, 18.785], [-2.099, 3.979, 18.735], [-5.949, 9.775, 18.769], [-4.649, 4.605, 18.699], [0.457, 3.356, 18.79], [-7.429, 9.302, 20.915], [-4.852, 8.651, 20.844], [-9.339, 7.404, 20.911], [-6.111, 4.15, 20.832], [-3.56, 3.512, 20.908], [-4.206, 6.049, 20.834], [-1.008, 2.884, 20.932], [1.569, 2.264, 20.929], [0.934, 4.832, 20.938], [-6.759, 6.712, 20.849], [-1.639, 5.439, 20.883], [-0.358, 0.325, 20.95]]}, "structure_relaxed_in_r2scan": {"lattice_angstrom": [[3.854, 3.854, 0.0], [-11.561, 7.707, 0.0], [3.466, -1.672, 37.377]], "species": ["Cu", "Cu", "Au", "Cu", "Cu", "Cu", "Cu", "Cu", "Cu", "Cu", "Au", "Au", "Cu", "Cu", "Cu", "Cu", "Au", "Cu", "Au", "Cu", "Au", "Cu", "Cu", "Cu", "P", "P", "P", "P", "Cu", "P", "Ga", "Ga", "Ga", "Ga", "Ga", "P", "P", "P", "P", "P", "Ga", "Ga", "Ga", "Ga", "Ga", "P", "P", "P", "P", "P", "Ga", "Ga", "Ga", "Ga", "Ga", "P", "P", "P", "P", "P", "Ga", "Ga", "Ga", "Ga", "Ga", "P", "P", "P", "P", "P", "Ga", "Ga", "Ga", "Ga", "Ga", "P", "P", "P", "P", "P", "Ga", "Ga", "Ga", "Ga", "Ga", "P", "P", "P", "P", "P", "Ga", "Ga", "Ga", "Ga", "Ga", "P", "P", "P", "P", "P", "Ga", "Ga", "Ga", "Ga", "Ga", "Au", "Au", "Au", "Cu", "Cu", "Cu", "Au", "Cu", "Cu", "Cu", "Cu", "Cu", "Au", "Cu", "Cu", "Cu", "Cu", "Au", "Cu", "Cu", "Cu", "Cu", "Au", "Cu", "Cu", "Cu", "Cu", "Cu", "Cu", "Cu", "Cu", "Cu", "Cu", "Au", "Au", "Au", "Cu", "Cu", "Cu", "Cu", "Cu", "Cu", "Cu", "Cu", "Cu", "Au", "Au", "Au", "Cu", "Cu", "Cu", "Cu", "Cu", "Cu", "Cu", "Cu", "Cu", "Au", "Au", "Au"], "cartesian_positions_angstrom": [[-0.134, 0.215, -14.435], [1.767, 2.094, -14.401], [-7.209, 9.2, -14.439], [-4.654, 8.553, -14.37], [-3.981, 6.019, -14.359], [-3.338, 3.484, -14.338], [-9.122, 7.254, -14.349], [-1.407, 5.38, -14.278], [1.128, 4.732, -14.348], [-6.541, 6.65, -14.339], [-0.804, 2.83, -14.28], [-5.91, 4.092, -14.27], [0.343, 1.577, -12.334], [-6.711, 10.655, -12.321], [-3.579, 7.43, -12.219], [-8.708, 8.648, -12.262], [2.228, 3.571, -12.335], [-0.916, 6.869, -12.179], [-7.995, 6.126, -12.208], [-2.344, 2.284, -12.183], [-2.849, 4.884, -12.176], [-6.178, 8.125, -12.247], [-5.372, 5.674, -12.179], [-0.316, 4.06, -11.799], [-0.035, 5.846, -10.365], [-7.652, 9.414, -10.332], [-0.002, 2.294, -10.202], [-3.915, 6.518, -10.131], [-11.507, 7.787, -10.317], [-3.853, 8.836, -10.071], [-9.587, 9.658, -8.916], [-1.977, 1.995, -8.923], [-1.904, 5.88, -8.894], [-5.825, 9.468, -8.835], [-5.799, 5.75, -8.804], [-9.636, 7.662, -7.571], [1.945, 3.892, -7.528], [-1.95, 3.915, -7.539], [-5.709, 3.859, -7.428], [-5.857, 7.637, -7.398], [-7.7, 11.565, -6.156], [-3.85, 7.701, -6.125], [-7.783, 7.7, -6.102], [0.002, 3.858, -6.167], [-3.801, 3.859, -6.096], [0.0, 1.927, -4.769], [-7.708, 5.781, -4.769], [-7.708, 9.634, -4.769], [0.0, 5.781, -4.769], [-3.854, 5.781, -4.769], [-5.781, 9.634, -3.406], [-1.927, 5.781, -3.406], [-5.781, 5.781, -3.406], [1.927, 1.927, -3.406], [-1.927, 1.927, -3.406], [-9.634, 7.708, -2.044], [-1.927, 7.708, -2.044], [-5.781, 7.708, -2.044], [1.927, 3.854, -2.044], [-1.927, 3.854, -2.044], [-3.854, 7.708, -0.681], [0.0, 3.854, -0.681], [-3.854, 3.854, -0.681], [-7.708, 7.708, -0.681], [3.854, 3.854, -0.681], [-7.708, 5.781, 0.681], [0.0, 5.781, 0.681], [-3.854, 5.781, 0.681], [-7.708, 9.634, 0.681], [0.0, 1.927, 0.681], [-1.927, 5.781, 2.044], [-9.634, 9.634, 2.044], [-1.927, 1.927, 2.044], [-5.781, 5.781, 2.044], [-5.781, 9.634, 2.044], [-1.927, 7.708, 3.406], [1.927, 3.854, 3.406], [-1.927, 3.854, 3.406], [-5.781, 7.708, 3.406], [-9.634, 7.708, 3.406], [0.0, 3.854, 4.769], [-7.708, 7.708, 4.769], [3.854, 3.854, 4.769], [-3.854, 3.854, 4.769], [-3.854, 7.708, 4.769], [0.025, 5.778, 6.142], [-7.71, 9.638, 6.147], [0.044, 1.931, 6.122], [-3.878, 5.776, 6.104], [-7.715, 5.781, 6.137], [-1.958, 5.758, 7.439], [-5.786, 5.756, 7.489], [-1.854, 1.932, 7.49], [-5.784, 9.656, 7.51], [1.939, 1.946, 7.54], [-1.929, 7.653, 8.825], [-5.762, 7.686, 8.852], [-1.913, 3.87, 8.845], [1.966, 3.896, 8.911], [-9.625, 7.722, 8.92], [-0.008, 4.471, 10.147], [-3.837, 3.433, 10.161], [-3.84, 7.607, 10.229], [-7.648, 7.54, 10.266], [0.02, 0.025, 10.37], [-7.356, 5.551, 11.998], [-6.255, 9.854, 12.204], [-4.632, 4.78, 12.212], [-0.183, 5.966, 12.209], [-1.526, 1.435, 12.334], [-2.19, 3.967, 12.294], [0.329, 3.351, 12.357], [-2.84, 6.736, 12.324], [-5.318, 7.342, 12.337], [-8.717, 10.466, 12.392], [-10.585, 8.591, 12.441], [-8.133, 8.044, 12.526], [-1.721, 5.56, 14.375], [0.827, 4.902, 14.449], [-6.186, 4.303, 14.393], [-3.655, 3.6, 14.413], [-4.958, 8.815, 14.43], [-6.843, 6.859, 14.501], [1.472, 2.311, 14.519], [-1.132, 2.967, 14.49], [-9.485, 7.436, 14.527], [-4.299, 6.185, 14.451], [-0.492, 0.401, 14.578], [-7.504, 9.425, 14.554], [1.887, 3.793, 16.67], [-7.066, 10.877, 16.672], [0.003, 1.903, 16.646], [-8.34, 6.373, 16.607], [-5.746, 5.722, 16.594], [-6.398, 8.321, 16.625], [-3.187, 5.084, 16.538], [-0.647, 4.447, 16.582], [-1.272, 7.01, 16.548], [-8.99, 8.939, 16.669], [-3.824, 7.668, 16.547], [-2.576, 2.508, 16.613], [-10.468, 8.492, 18.795], [-7.87, 7.836, 18.759], [-8.531, 10.416, 18.795], [-5.279, 7.19, 18.703], [-2.734, 6.537, 18.702], [-7.231, 5.247, 18.714], [-0.181, 5.905, 18.742], [-1.466, 1.415, 18.779], [-2.104, 3.972, 18.734], [-5.948, 9.771, 18.774], [-4.648, 4.607, 18.701], [0.445, 3.351, 18.799], [-7.434, 9.294, 20.911], [-4.852, 8.645, 20.851], [-9.332, 7.408, 20.903], [-6.107, 4.15, 20.828], [-3.561, 3.506, 20.906], [-4.209, 6.05, 20.846], [-1.017, 2.878, 20.929], [1.574, 2.254, 20.922], [0.935, 4.823, 20.923], [-6.756, 6.711, 20.834], [-1.644, 5.436, 20.863], [-0.358, 0.317, 20.935]]}}], "notes_on_the_results": {"notes": ["in cell 1 the two interfaces together are rich in the semiconductor's anions, as the search could choose among a face's endings and add atoms; a real contact with fewer to draw on could have another barrier", "the search could add or remove atoms at the chemical potentials given, as if from a reservoir, and the interface energy includes what that gained; had the two crystals been their only source, with pure elements left over, the same cells would give 1.16 J/m², or less if those elements reacted in turn"]}, "run_times": ["structure search with the learned potential PET-MAD, 4 runs (129 to 177 atoms): 507 to 831 s each on 16 vCPUs (AMD EPYC, Intel Xeon).", "r²SCAN relaxation in our DFT code, 3 runs (140 to 177 atoms): 145 to 538 s each on 16 vCPUs (AMD EPYC).", "r²SCAN single point in our DFT code (140 atoms): 972 s on 16 vCPUs (AMD EPYC).", "r²SCAN single point in our DFT code (177 atoms): 508 s on 60 vCPUs (Intel Xeon).", "r²SCAN single point in our DFT code (165 atoms): 428 s on 16 vCPUs (AMD EPYC)."]}